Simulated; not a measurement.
{"formula": "CdSnAsP", "space_group": "R3m", "property": "surface energy and work function", "of": {"face": "(0 0 0 1)", "terminations": ["Cd, with P at 0.54 Å beneath it as cut", "As, with Sn at 1.12 Å beneath it as cut"]}, "method": {"name": "r²SCAN+rVV10 on a slab", "program": "dft", "known_error": "In our r²SCAN tests, work functions were 0.2 eV too low on average and up to 0.7 (37 faces of 16 crystals), and five elements' mean surface energies within 21% of measurement; compounds' are untested."}, "notes": ["The surface stress is rough: in our test on one face of a metal, it went from 0.8 to 1.9 N/m with the mesh and the thickness.", "The cut breaks 6.4 Cd–As (2.76 Å) bonds per nm², for the two new faces together.", "The slab's two sides differ, so its energy and stress are their means, and any pair of numbers is in the order of the terminations.", "The slab is bare and stoichiometric. A learned potential (PET-OMat) chose its cut and starting positions, from which r²SCAN+rVV10 relaxed it, with its middle held. A reconstruction may have been missed, and no other thickness was tried.", "The values leave out spin–orbit coupling."], "caution": "The crystal's structure or ground state is in some doubt; see the notes after the results.", "values": {"mean_surface_energy_J_per_m2": 0.46, "work_function_eV": [3.1, 5.42], "mean_tensile_surface_stress_averaged_over_directions_N_per_m": 0.1, "outer_atoms_move_out_from_slab_middle_A": [{"Cd": -0.28}, {"As": 0.06}]}, "structure": {"cell": {"a": 4.238, "c": 20.658}, "sites": [["Cd", "3a", 0, 0, 0], ["Sn", "3a", 0, 0, 0.4784], ["As", "3a", 0, 0, 0.8662], ["P", "3a", 0, 0, 0.3597]], "relaxed_in": "r²SCAN+rVV10", "starting_structure": "a calculated one from the Alexandria database", "slab": {"atoms": 8, "thickness_A": 13.8, "surface_cell": {"a": 4.24, "b": 4.24, "gamma": 120.0}}}, "ground_state": {"method": "r²SCAN+rVV10", "program": "dft", "energy_above_hull_meV_per_atom": 48, "magnetic_order": "none"}, "notes_on_the_results": {"notes": ["The remaining notes are on the crystal's structure and ground state.", "Another structure of this formula, one from OQMD in space group Cc, lies 46 meV per atom below the crystal.", "The ground state's bands, in r²SCAN+rVV10, touch or overlap only slightly, and that functional can close a real gap."]}, "run_times": {"this_property": ["The learned potential PET-OMat, first guess at the structure, which DFT may not use (4 atoms): 9 s on 4 vCPUs (AMD EPYC).", "The learned potential PET-OMat, screening and relaxations of candidate slabs, 3 runs (at most 112 atoms): from 47 s (1 face) to 3.1 min (12 faces) on 16 vCPUs, summing to 5.0 min.", "r²SCAN+rVV10 relaxation in a fixed cell, 6 runs (cell with vacuum): from 10 s (8 atoms, 81 k-points, 5 steps) to 3.4 min (40 atoms, 25 k-points, 10 steps) on 16 vCPUs, summing to 10 min.", "r²SCAN+rVV10 single point, 3 runs: from 19 s (8 atoms, 169 k-points, cell with vacuum) to 89 s (4 atoms, 1,976 k-points) on 4 vCPUs (AMD EPYC), summing to 2.6 min.", "r²SCAN+rVV10 single point, 8 runs: from 35 s (8 atoms, 936 k-points) to 2.6 min (40 atoms, 56 k-points, cell with vacuum) on 16 vCPUs (AMD EPYC), summing to 11 min.", "Together these used 7.0 vCPU-hours.", "These runs were for 6 cuts of its faces together."]}}